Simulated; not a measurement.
{"formula": "LiNbO2", "space_group": "P6_3/mmc", "property": "core-level binding energy in X-ray photoemission", "of": {"line": "O 1s"}, "method": {"name": "HSE06 without the valence electrons' spin–orbit coupling, with a core electron taken out of one atom in a supercell of 72 atoms, and the valence electrons relaxed (ΔSCF)", "program": "dft", "known_error": "In our tests without moments, this calculation in HSE06 missed 25 measured lines of B to Ti by 0.45 eV on average, mostly on the low side."}, "notes": ["The hole leaves the supercell charged. The DFT code adds 0.23 eV for its periodic images, with the electrons' permittivity of 3.6 to 10.6 that it gives in r²SCAN.", "Counted from the valence band's top, an energy tells as much of that top as of the atom's charge, and a spectrum that is counted from the Fermi level would lie higher.", "The energies are the calculation's own, with no measured line to set their scale. In the supercell, the DFT code's search for a lower state of the electrons was off. Satellites, vibrations and surfaces are left out.", "The remaining notes are on the crystal's structure and ground state.", "The gap in r²SCAN is typically 20 to 30% too narrow, by our tests."], "values": {"binding_energy_from_the_valence_band_top_eV": 530.07, "counted_from": "the valence band's top"}, "structure": {"cell": {"a": 2.903, "c": 10.436}, "sites": [["Li", "2a", 0, 0, 0], ["Nb", "2c", "1/3", "2/3", 0.25], ["O", "4f", "1/3", "2/3", 0.6232]], "relaxed_in": "r²SCAN", "starting_structure": "a measured one from the Crystallography Open Database"}, "ground_state": {"method": "r²SCAN", "program": "dft", "energy_above_hull_meV_per_atom": 0, "magnetic_order": "none"}, "notes_on_the_results": {"notes": ["The same calculation in plain r²SCAN gives 530.96 eV. Part of that difference is the core's own, and alike in all of the element's crystals."]}, "run_times": {"this_property": ["HSE06 single point (8 atoms, 162 k-points): 8 s on 16 vCPUs (AMD EPYC).", "r²SCAN DFPT permittivity and Born charges with their ground state (8 atoms, 300 k-points, 300-point k-mesh for the density and further k-points of its own for the field's response): 17 s on 4 vCPUs (AMD EPYC).", "pydefect, image-charge correction: 2 s on 4 vCPUs (AMD EPYC).", "HSE06 ΔSCF core-level binding energy from a ground state and a spin-polarised core-hole run (72 atoms, 18 k-points): 20 min on 16 vCPUs (AMD EPYC).", "r²SCAN single point (8 atoms, 162 k-points): 5 s on 4 vCPUs (AMD EPYC).", "r²SCAN ΔSCF core-level binding energy from a ground state and a spin-polarised core-hole run (72 atoms, 18 k-points): 67 s on 16 vCPUs (AMD EPYC).", "Together these used 5.6 vCPU-hours."]}}